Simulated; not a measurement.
{"formula": "Ba3Hf2O5S2", "space_group": "I4/mmm", "property": "orbital make-up of the electronic states", "method": {"name": "r²SCAN, with Löwdin's projections of the states", "program": "our DFT code", "known_error": "In our tests on 61 crystals, our DFT code and VASP agreed within 0.05 eV on a centre and 1 point on a share nine times in ten, but another choice of orbitals often changes a share by 10 to 60% of itself, and typically moves a centre by 0.1 eV, or by 0.3 for an early metal's d and 0.7 for a metal's p."}, "notes": ["Our DFT code projects the states on free atoms' orbitals, made orthogonal by Löwdin's method, and our own script averages over energy, so counts and shares are approximate.", "A shell's centre is the mean energy of the middle 80% of its filled states, over all its element's atoms, and its marks are the means around their 10% and 90% points. Its count includes its share of the bonds, so a formally empty shell has one too.", "What a shell has below the lowest energy that is counted, as in the 2s bands of N, O and F, is left out, so its count can be short.", "Energies are from the valence-band top, and states are counted down to −12 eV, or −17 for Ba 5p. A shell may have gaps between its marks, so its centre is a mean and needn't be a level. Weight in a distant band can pull a mark far out, and the centre too.", "The shares of the highest filled and the lowest empty state are means over any states that are degenerate with them. Those within 0.3 eV can differ, since a flatter band nearby can outweigh that state.", "The rest of the states lies in shells that aren't named, such as most elements' outer s, or in no orbital, as between the atoms. Most metals' empty p shells aren't projected on, so their neighbours' counts and shares take in part of that weight.", "The empty d shell of Ba is projected on for the shares, and not for the counts.", "The d shell of Ba is wide enough to take in part of the neighbours' states, so its weight in the filled states can be too high.", "These states are calculated without spin–orbit coupling, which would split Ba 5p and Hf 5d.", "The remaining notes are on the crystal's structure and ground state.", "The gap in r²SCAN is typically 20 to 30% too narrow, by our tests.", "With spin–orbit coupling a gap in r²SCAN is usually too narrow, so it needn't be nearer the real one than the gap without."], "values": {"filled_shells": {"Ba 5p": {"electrons_per_atom": 5.9, "centre_eV": -11.32, "lower_mark_eV": -12.0, "upper_mark_eV": -9.6}, "Hf 5d": {"electrons_per_atom": 1.9, "centre_eV": -3.54, "lower_mark_eV": -6.1, "upper_mark_eV": -1.9}, "O 2p": {"electrons_per_atom": 5.1, "centre_eV": -2.82, "lower_mark_eV": -4.5, "upper_mark_eV": -1.4}, "S 3p": {"electrons_per_atom": 5.3, "centre_eV": -1.05, "lower_mark_eV": -2.5, "upper_mark_eV": -0.3}}, "shares_within_0.3_eV_of_the_valence_band_top_percent": {"S 3p": 83, "O 2p": 5, "Ba 5d": 4, "Hf 5d": 2, "the rest": 6}, "shares_within_0.3_eV_of_the_conduction_band_bottom_percent": {"Hf 5d": 75, "Ba 5d": 19, "S 3p": 3, "O 2p": 1, "the rest": 2}, "shares_of_the_highest_filled_state_percent": {"S 3p": 88, "O 2p": 3, "Ba 5d": 1, "Hf 5d": 1, "the rest": 7}, "shares_of_the_lowest_empty_state_percent": {"Hf 5d": 84, "Ba 5d": 15}}, "structure": {"cell": {"a": 4.26, "c": 24.191}, "sites": [["Ba", "2a", 0, 0, 0], ["Ba", "4e", 0, 0, 0.1731], ["Hf", "4e", 0, 0, 0.4154], ["O", "2b", 0, 0, 0.5], ["O", "8g", 0, 0.5, 0.084], ["S", "4e", 0, 0, 0.3073]], "relaxed_in": "r²SCAN", "starting_structure": "a calculated one from the Alexandria database"}, "ground_state": {"method": "r²SCAN", "program": "our DFT code", "energy_above_hull_meV_per_atom": 57, "magnetic_order": "none"}, "notes_on_the_results": {"notes": ["The highest energy at which Ba 5p holds most of the states is −10.92 eV, with no empty range between that and the next filled states."]}, "run_times": {"this_property": ["Our DFT code, r²SCAN single point with density of states, 2 runs (12 atoms, 6×6×6 k-mesh, 13×13×13 k-mesh for the density of states): 22 to 27 s each on 16 vCPUs (AMD EPYC).", "Of these, the runs added for the analysis of the shells (methods run: r²SCAN) used 7.2 vCPU-minutes.", "Of these, the runs added for the analysis of the band edges (methods run: r²SCAN) used 5.9 vCPU-minutes.", "A calculation may also rest on runs that weren't added for it."]}}